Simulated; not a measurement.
{"formula": "Sr6PdZn5", "space_group": "Cmmm", "property": "optical response and colour of a metal", "method": {"name": "r²SCAN", "program": "dft", "known_error": "In our tests on 21 metals, its reflectance near 633 nm missed the measured one by 4 percentage points in the median, but by 19 to 28 in copper, TiN and AuAl₂, and in an earlier test by 38 in VN."}, "notes": ["The spectrum is that of independent particles, without local fields or spin–orbit coupling. The free electrons' damping isn't calculated, but taken as 0.1 eV. The transitions between bands are smeared by 0.1 eV, and their lifetimes, which would smooth peaks and dips, are left out.", "A reflectance is a flat surface's at normal incidence, and the colour is that of its mirror reflection in daylight. They and ε are means over polarisations. The film is free-standing and has that mean ε, and the sunlight is AM1.5G. The sphere is far smaller than the wavelength, and a value for a range is a mean over photon energy.", "The lowest plasmon is taken as the first energy at which ε₁ rises through zero with an ε₂ under 2, or under 5 if that zero is sharp. The strongest peak of energy loss can lie far higher. Over 8 eV ε₁ often grazes zero, so the plasmon can be many eV wide, and another zero could have counted. Its energy hasn't been tested against measurement."], "structure": {"cell": {"a": 5.446, "b": 16.339, "c": 7.694}, "sites": [["Sr", "4k", 0, 0, 0.2418], ["Sr", "8n", 0, 0.3369, 0.2467], ["Pd", "2b", 0.5, 0, 0], ["Zn", "2c", 0.5, 0, 0.5], ["Zn", "4i", 0, 0.1745, 0], ["Zn", "4j", 0, 0.1665, 0.5]], "relaxed_in": "r²SCAN", "starting_structure": "a guess, made by putting other elements into a known structure and scaling its cell"}, "values": {"unscreened_plasma_energy_of_free_electrons_eV": 4.15, "least_unscreened_plasma_energy_over_polarisations_eV": 3.97, "polarisation_of_plasmon_and_onset": "none, as they are those of the mean ε", "lowest_plasmon_eV": 9.54, "interband_onset_eV": null, "reflectance_percent": {"450 nm": 51, "550 nm": 49, "633 nm": 51, "650 nm": 54}, "permittivity_at_633_nm": {"ε1": -3.8, "ε2": 7.4}, "interband_ε2": {"0.5 eV": 57, "0.75 eV": 28, "1 eV": 19, "1.25 eV": 12, "1.5 eV": 7.4, "2 eV": 7.5, "3 eV": 5.8, "5 eV": 4.2}, "plasmonic_quality_−ε1/ε2_at_633_nm": 0.51, "colour_CIELAB": {"L*": 76, "a*": 1, "b*": -2, "C*": 2}, "sunlight_absorbed_by_an_opaque_piece_percent": 34, "daylight_through_a_10_nm_film_percent": 44, "width_of_hyperbolic_range_eV": 0.0, "absorption_of_a_small_sphere_in_water_um2_per_um3": {"400 to 700 nm": 36, "700 to 1350 nm": 7.3}, "mean_interband_ε2_from_800_to_2500_nm": 21}, "ground_state": {"method": "r²SCAN", "program": "dft", "energy_above_hull_meV_per_atom": 78, "magnetic_order": "none"}, "notes_on_the_results": {"notes": ["The free electrons' plasma energy is 4.15 eV (4.2 along a, 4.0 along b and 4.3 along c). With the transitions between bands, the lowest plasmon lies at 9.54 eV, where the mean ε₁ rises through zero and ε₂, with the free electrons' part, is 0.66.", "Up to 8 eV, the mean ε₂ of the transitions between bands has local peaks of 8.7 at 2.3 eV, 4.4 at 5.1 eV and 1.9 at 7.4 eV. It is already over 1 at 0.3 eV, the lowest energy that is looked at, so no onset is given. A clear window, in which it stays under 1 just above the plasmon, is looked for only where the plasmon lies under 5 eV.", "At 633 nm, depending on the polarisation, it reflects 49% along a, 55% along b and 50% along c, a contrast of 6 points.", "Between 0.5 and 5 eV, a small sphere of it in water absorbs with its most prominent peak at 3.52 eV, where its cross-section for each volume is 86 μm² per μm³ and ε is −2.2 + 3.7i for the polarisation that absorbs most. The sphere's plasmon needs ε₁ near −3.5 and a small ε₂.", "From 4.59 eV to 4.68 eV, ε₁ is negative for one polarisation and positive for another. But to count as hyperbolic it has to be larger in size than ε₂ in both, and no such range is 0.05 eV wide. Within that stretch it comes nearest at 4.64 eV, where ε is −0.09 + 3.7i along a, −0.30 + 3.8i along b and 0.09 + 4.3i along c.", "The remaining notes are on the crystal's structure and ground state.", "The crystal's relaxation began in space group P2/m with 12 atoms in the primitive cell, and ended within 0.03 Å of the higher symmetry of space group Cmmm."]}, "run_times": {"this_property": ["r²SCAN single point with independent-particle optics (12 atoms, 200 k-points, 100-point k-mesh for the optics, 199 bands, k·p interpolation between the k-points): 67 s on 16 vCPUs (AMD EPYC)."]}}